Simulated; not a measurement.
{"material": "amorphous Y₀.₇P₀.₃O₁.₈ on monolayer WSe₂", "family": "amorphous insulators on monolayer channels", "design": {"channel": "WSe2", "host": "Y", "guest": "P", "share": 0.3, "nitrogen": 0}, "what": "one periodic stack of amorphous Y₀.₇P₀.₃O₁.₈ and monolayer WSe₂, with two interfaces", "formula": "W12Y31H8O83P13Se24", "method": "A stack is periodic, with one perfect trigonal prismatic sheet of 12 formula units between the two faces of a film of the insulator. The film was melted and quenched alone by the learned potential PET-MAD, with every mass set to 25 u, and four hydrogens on each face, which extra anions balance (two H₂O in an oxide). Restraints kept it within 21 Å, the anions apart, and each hydrogen on an anion near its face. That potential, with D3's dispersion, laid the sheet on the film and set the stack's height. Then r²SCAN+rVV10 relaxed its atoms for up to about eight steps at Γ, and r²SCAN at one other k-point lined up the sheet and the film's middle by the potentials at their atoms. The insulator's edges are medians over 6 cells of the glass alone, which PET-MAD quenched and r²SCAN relaxed. They are from PBE0 with 1/ε∞ of exact exchange, in one snapshot of PET-MAD's zero-point and 300 K vibrations. The sheet is cut from the 2H crystal, as r²SCAN+rVV10 relaxes that. Its edges are the free sheet's in HSE06, each moved as spin–orbit coupling moves r²SCAN's. The code is our DFT code, but for the crystal, the spin–orbit shifts and the glass's ε∞, which are VASP's.", "check_against_measurements": {"summary": "This method failed its check, against 20 barriers for holes by photoemission on MoS₂ and WS₂ of one or more layers. A change of insulator was 1.31 eV off (root mean square), where 0.5 was allowed and predicting no change gives 1.28. The values were 1.0 eV off, and the worst, one each of TiO₂ and ZnO, 2.5 eV. Three changes of channel on silica were 0.95 eV off, against 0.57. Six conduction edges by internal photoemission were from 0.4 eV too low to 1.4 eV too high. These figures are from before hydrogen was tethered to the anions in the melt. The channel's gap, which the barrier for electrons subtracts, is unchecked, as are the density, the permittivity and the bonds.", "properties": {}}, "caveats": ["The barriers rest on the dipoles of the film's faces, which the potential and the assumed amount of hydrogen set, and the standard errors leave that out. The potential feels no long-range field, and nothing keeps a film unpolarised. So a stack's barriers are for the film's middle, between faces whose own can differ by 2 eV. An insulator that is grown on a sheet may meet it quite differently, and its screening of the sheet's gap isn't included.", "A stack has a gap if r²SCAN gives it over 0.3 eV at its one k-point. The others are averaged in, and the mean is unsound if they are the majority.", "By our own rule, a cell is partly crystallised if its cations' strongest Bragg peak is over half a perfect crystal's. Glassy ones have 0.15 to 0.4 of it, and some lie between.", "The hybrid's gaps of these glasses can miss those of real films by about 2 eV either way. Silica's is 9.9 eV against a measured 8.9 (Afanas'ev and Stesmans, 2000).", "The quick quench leaves defects in some films, such as molecules of water, or silicon with under four anions."], "this_stack": {"electron_barrier_ev": 3.181, "hole_barrier_ev": 2.116, "r2scan_gap_at_one_k_point_ev": 2.239}, "mean_of_all_stacks": {"electron_barrier_ev": 3.003, "hole_barrier_ev": 2.295, "percent_with_a_gap": 81.25}, "partly_crystallised": false, "strongest_bragg_peak_of_the_cations": 0.266, "closest_pair_across_without_hydrogen": {"atoms": "Se–O", "angstrom": 2.94}, "hydrogens_on_no_anion": 0, "oxygens_with_two_or_more_hydrogens": 2, "quench_ps": 14.7, "structure_from_learned_potential": {"lattice_angstrom": [[11.424, 0.0, 0.0], [-5.712, 9.894, 0.0], [0.0, 0.0, 25.048]], "sites_fractional": [["W", 0.1803, 0.6758, 0.0689], ["Se", 0.848, 0.3443, 0.001], ["Se", 0.8454, 0.342, 0.134], ["W", 0.3478, 0.0091, 0.0675], ["Se", 0.0139, 0.6755, 0.003], ["Se", 0.0129, 0.6756, 0.135], ["W", 0.1808, 0.1772, 0.068], ["Se", 0.847, 0.8418, 0.0018], ["Se", 0.8465, 0.8429, 0.135], ["W", 0.3477, 0.5094, 0.0683], ["Se", 0.014, 0.1768, 0.0014], ["Se", 0.0146, 0.1769, 0.1345], ["W", 0.5155, 0.8426, 0.0682], ["Se", 0.1806, 0.5097, 0.0022], ["Se", 0.1804, 0.5091, 0.1343], ["W", 0.514, 0.3429, 0.0679], ["Se", 0.1792, 0.0091, 0.0021], ["Se", 0.1814, 0.0094, 0.1334], ["W", 0.6801, 0.6753, 0.0685], ["Se", 0.3472, 0.3432, 0.0016], ["Se", 0.3478, 0.3427, 0.1345], ["W", 0.8481, 0.0101, 0.0679], ["Se", 0.5145, 0.6756, 0.0018], ["Se", 0.5138, 0.6759, 0.1347], ["W", 0.6809, 0.177, 0.0666], ["Se", 0.348, 0.841, 0.0027], ["Se", 0.3487, 0.8435, 0.1346], ["W", 0.8458, 0.5089, 0.0683], ["Se", 0.5131, 0.176, 0.0008], ["Se", 0.5136, 0.1748, 0.1331], ["W", 0.0126, 0.8419, 0.0686], ["Se", 0.6804, 0.5093, 0.0017], ["Se", 0.6795, 0.5086, 0.1349], ["W", 0.0132, 0.3428, 0.068], ["Se", 0.6816, 0.0092, 0.0011], ["Se", 0.6816, 0.0121, 0.133], ["O", 0.1568, 0.9249, 0.3458], ["O", 0.8989, 0.3759, 0.859], ["P", 0.9578, 0.2844, 0.4693], ["Y", 0.6414, 0.2539, 0.4266], ["Y", 0.8856, 0.9309, 0.4949], ["Y", 0.2292, 0.2135, 0.6824], ["O", 0.2152, 0.6975, 0.3909], ["O", 0.1289, 0.0132, 0.641], ["O", 0.3909, 0.032, 0.6117], ["Y", 0.4078, 0.8559, 0.3592], ["P", 0.3037, 0.4392, 0.7664], ["P", 0.6113, 0.3763, 0.2885], ["O", 0.2677, 0.5548, 0.7607], ["Y", 0.9062, 0.9289, 0.6304], ["O", 0.2592, 0.2821, 0.3227], ["O", 0.9787, 0.1611, 0.4589], ["Y", 0.8321, 0.1023, 0.3683], ["O", 0.7126, 0.4092, 0.8331], ["Y", 0.0904, 0.2736, 0.27], ["Y", 0.1663, 0.2733, 0.4001], ["O", 0.5609, 0.2521, 0.2514], ["O", 0.4835, 0.7794, 0.4313], ["O", 0.1578, 0.5421, 0.549], ["Y", 0.7818, 0.6231, 0.5505], ["O", 0.3899, 0.3461, 0.6152], ["O", 0.9467, 0.5676, 0.5528], ["O", 0.119, 0.8757, 0.7982], ["O", 0.8089, 0.9865, 0.5656], ["O", 0.0954, 0.404, 0.452], ["O", 0.0847, 0.2441, 0.5824], ["O", 0.1571, 0.7279, 0.5003], ["O", 0.6733, 0.6039, 0.3876], ["O", 0.9617, 0.5609, 0.7991], ["O", 0.2259, 0.7953, 0.7152], ["O", 0.6485, 0.4326, 0.7184], ["O", 0.4299, 0.0096, 0.3061], ["Y", 0.5731, 0.7766, 0.5746], ["O", 0.112, 0.9788, 0.4667], ["Y", 0.7856, 0.3819, 0.6747], ["O", 0.5659, 0.9563, 0.6181], ["O", 0.4082, 0.5934, 0.5185], ["O", 0.1184, 0.0651, 0.257], ["O", 0.0057, 0.4229, 0.2591], ["O", 0.5037, 0.1472, 0.8117], ["O", 0.8878, 0.809, 0.707], ["P", 0.5126, 0.0447, 0.6429], ["O", 0.2821, 0.47, 0.2571], ["O", 0.5598, 0.4682, 0.2674], ["O", 0.1373, 0.3954, 0.6574], ["O", 0.8026, 0.2794, 0.7461], ["Y", 0.7294, 0.1314, 0.5617], ["O", 0.684, 0.9791, 0.8399], ["Y", 0.2665, 0.6095, 0.4611], ["Y", 0.7058, 0.191, 0.8196], ["O", 0.8893, 0.2695, 0.6267], ["O", 0.3854, 0.4347, 0.7173], ["O", 0.856, 0.1211, 0.2652], ["Y", 0.6287, 0.1031, 0.2685], ["O", 0.5947, 0.8887, 0.2363], ["P", 0.6179, 0.834, 0.2882], ["O", 0.7341, 0.9477, 0.438], ["O", 0.162, 0.7311, 0.6007], ["O", 0.6883, 0.4607, 0.6104], ["O", 0.7649, 0.454, 0.2917], ["O", 0.0059, 0.5292, 0.698], ["O", 0.8283, 0.7228, 0.7981], ["O", 0.8765, 0.6982, 0.4518], ["Y", 0.2293, 0.6341, 0.6749], ["Y", 0.0202, 0.7185, 0.737], ["Y", 0.5404, 0.5745, 0.4601], ["O", 0.1639, 0.3084, 0.7614], ["O", 0.3502, 0.4865, 0.407], ["Y", 0.984, 0.8193, 0.8615], ["O", 0.0254, 0.3033, 0.3471], ["P", 0.2684, 0.0706, 0.4607], ["Y", 0.5097, 0.3373, 0.7831], ["O", 0.8001, 0.4753, 0.4059], ["P", 0.5919, 0.9212, 0.452], ["O", 0.9858, 0.0449, 0.3618], ["O", 0.5363, 0.3169, 0.344], ["O", 0.4841, 0.7123, 0.3091], ["Y", 0.912, 0.4195, 0.3373], ["O", 0.3054, 0.1855, 0.4201], ["O", 0.3191, 0.9792, 0.4377], ["Y", 0.1054, 0.7971, 0.4176], ["O", 0.6281, 0.2127, 0.5093], ["P", 0.8086, 0.6143, 0.4004], ["O", 0.7408, 0.8155, 0.2889], ["P", 0.0183, 0.2618, 0.6329], ["O", 0.907, 0.1576, 0.8117], ["P", 0.8643, 0.4898, 0.8471], ["P", 0.826, 0.0076, 0.8243], ["O", 0.8091, 0.9271, 0.7684], ["Y", 0.0082, 0.3824, 0.7701], ["O", 0.6414, 0.6947, 0.7339], ["Y", 0.4278, 0.4942, 0.3217], ["P", 0.7838, 0.7804, 0.7525], ["O", 0.595, 0.4488, 0.503], ["O", 0.8498, 0.2708, 0.428], ["O", 0.6251, 0.1941, 0.6272], ["Y", 0.1847, 0.9372, 0.5769], ["O", 0.8952, 0.5993, 0.8886], ["O", 0.3909, 0.8313, 0.8171], ["O", 0.571, 0.0234, 0.4186], ["O", 0.7052, 0.718, 0.6158], ["O", 0.1963, 0.8505, 0.8949], ["O", 0.3211, 0.1232, 0.5171], ["O", 0.918, 0.6936, 0.3569], ["O", 0.6924, 0.7403, 0.5071], ["O", 0.3849, 0.441, 0.8148], ["O", 0.8939, 0.9558, 0.8626], ["O", 0.404, 0.6293, 0.63], ["O", 0.3382, 0.1709, 0.7387], ["O", 0.735, 0.2225, 0.338], ["P", 0.0986, 0.6364, 0.5515], ["O", 0.9127, 0.2929, 0.5237], ["Y", 0.5729, 0.5339, 0.6652], ["Y", 0.286, 0.4497, 0.5817], ["O", 0.4963, 0.028, 0.7022], ["O", 0.9611, 0.8472, 0.5597], ["Y", 0.9667, 0.8937, 0.3122], ["Y", 0.3175, 0.1188, 0.321], ["O", 0.5736, 0.9311, 0.5114], ["O", 0.9908, 0.1445, 0.6714], ["O", 0.6364, 0.9447, 0.3302], ["Y", 0.3358, 0.9885, 0.7637], ["Y", 0.5254, 0.2872, 0.5643], ["H", 0.1312, 0.0441, 0.2207], ["H", 0.2804, 0.5467, 0.2424], ["H", 0.8291, 0.0386, 0.2457], ["H", 0.9682, 0.4379, 0.2272], ["H", 0.4849, 0.8636, 0.8269], ["H", 0.3588, 0.7436, 0.8002], ["H", 0.235, 0.8421, 0.928], ["H", 0.2467, 0.8365, 0.8668]]}, "structure_after_r2scan": {"lattice_angstrom": [[11.424, 0.0, 0.0], [-5.712, 9.894, 0.0], [0.0, 0.0, 25.048]], "sites_fractional": [["W", 0.2001, 0.6893, 0.0674], ["Se", 0.8675, 0.3577, 0.9993], ["Se", 0.8647, 0.3544, 0.1328], ["W", 0.3676, 0.022, 0.0661], ["Se", 0.0322, 0.6884, 0.0014], ["Se", 0.0326, 0.6882, 0.1343], ["W", 0.2008, 0.1906, 0.0669], ["Se", 0.8665, 0.8544, 0.0006], ["Se", 0.866, 0.856, 0.1341], ["W", 0.3672, 0.5223, 0.0672], ["Se", 0.034, 0.19, 0.9999], ["Se", 0.0341, 0.1906, 0.1336], ["W", 0.5348, 0.8552, 0.0669], ["Se", 0.2005, 0.5231, 0.0003], ["Se", 0.1998, 0.5226, 0.1333], ["W", 0.5331, 0.3555, 0.0668], ["Se", 0.1989, 0.0225, 0.0005], ["Se", 0.202, 0.0229, 0.1327], ["W", 0.6992, 0.6877, 0.0675], ["Se", 0.3669, 0.3563, 0.0], ["Se", 0.3676, 0.356, 0.1342], ["W", 0.8679, 0.0233, 0.0666], ["Se", 0.5338, 0.6881, 0.0003], ["Se", 0.5331, 0.6887, 0.1343], ["W", 0.7004, 0.1894, 0.0652], ["Se", 0.3683, 0.8547, 0.0007], ["Se", 0.3684, 0.8564, 0.1336], ["W", 0.8653, 0.522, 0.0671], ["Se", 0.5328, 0.1894, 0.999], ["Se", 0.534, 0.1876, 0.1323], ["W", 0.0327, 0.8552, 0.0676], ["Se", 0.6993, 0.522, 0.0002], ["Se", 0.6988, 0.521, 0.1343], ["W", 0.033, 0.3562, 0.0665], ["Se", 0.7011, 0.0216, 0.9993], ["Se", 0.7013, 0.0249, 0.1322], ["O", 0.1533, 0.9243, 0.3455], ["O", 0.8936, 0.3705, 0.8588], ["P", 0.9537, 0.2809, 0.4696], ["Y", 0.6365, 0.2504, 0.4256], ["Y", 0.8802, 0.9282, 0.4962], ["Y", 0.2239, 0.211, 0.6832], ["O", 0.2097, 0.6947, 0.3917], ["O", 0.1212, 0.0086, 0.6429], ["O", 0.3844, 0.0315, 0.613], ["Y", 0.4035, 0.8462, 0.3579], ["P", 0.2986, 0.4364, 0.7669], ["P", 0.6048, 0.3695, 0.2908], ["O", 0.2624, 0.5518, 0.7613], ["Y", 0.8989, 0.9251, 0.6315], ["O", 0.2575, 0.2797, 0.3237], ["O", 0.9746, 0.1578, 0.4584], ["Y", 0.829, 0.0995, 0.3692], ["O", 0.7076, 0.4055, 0.8338], ["Y", 0.086, 0.2676, 0.2718], ["Y", 0.1647, 0.2718, 0.4008], ["O", 0.5415, 0.2421, 0.2546], ["O", 0.4802, 0.7752, 0.4313], ["O", 0.1525, 0.5402, 0.5503], ["Y", 0.7753, 0.6196, 0.5511], ["O", 0.3843, 0.3429, 0.6161], ["O", 0.9404, 0.5641, 0.555], ["O", 0.1139, 0.8722, 0.7979], ["O", 0.8013, 0.9823, 0.5666], ["O", 0.0917, 0.4011, 0.4533], ["O", 0.0802, 0.2408, 0.5829], ["O", 0.1485, 0.7235, 0.5009], ["O", 0.6694, 0.6015, 0.3883], ["O", 0.956, 0.5568, 0.7994], ["O", 0.2212, 0.7909, 0.7156], ["O", 0.6425, 0.4284, 0.7188], ["O", 0.427, 0.0043, 0.3081], ["Y", 0.5672, 0.7733, 0.5747], ["O", 0.1045, 0.9782, 0.4661], ["Y", 0.7795, 0.3789, 0.6748], ["O", 0.5566, 0.9522, 0.618], ["O", 0.4028, 0.5907, 0.519], ["O", 0.1139, 0.0653, 0.2558], ["O", 0.0057, 0.4212, 0.26], ["O", 0.498, 0.1431, 0.8121], ["O", 0.8794, 0.8004, 0.707], ["P", 0.5065, 0.0426, 0.6433], ["O", 0.2757, 0.4645, 0.2566], ["O", 0.5575, 0.4659, 0.2715], ["O", 0.1318, 0.3915, 0.6579], ["O", 0.7963, 0.2768, 0.7462], ["Y", 0.7224, 0.1283, 0.5617], ["O", 0.6791, 0.9737, 0.8403], ["Y", 0.2608, 0.6075, 0.4621], ["Y", 0.6999, 0.1857, 0.8196], ["O", 0.8843, 0.2666, 0.6268], ["O", 0.3795, 0.432, 0.7177], ["O", 0.8523, 0.1225, 0.2648], ["Y", 0.6248, 0.102, 0.2702], ["O", 0.5925, 0.8931, 0.2355], ["P", 0.6155, 0.8341, 0.2864], ["O", 0.7298, 0.9472, 0.4391], ["O", 0.1567, 0.7295, 0.6015], ["O", 0.682, 0.4572, 0.611], ["O", 0.7583, 0.4402, 0.29], ["O", 0.0004, 0.5248, 0.6985], ["O", 0.8225, 0.7171, 0.7987], ["O", 0.8733, 0.6952, 0.4518], ["Y", 0.2246, 0.6297, 0.6754], ["Y", 0.0153, 0.7138, 0.7368], ["Y", 0.5352, 0.5729, 0.4604], ["O", 0.1589, 0.3057, 0.762], ["O", 0.3451, 0.4857, 0.407], ["Y", 0.9799, 0.8142, 0.8611], ["O", 0.0227, 0.3017, 0.3484], ["P", 0.2617, 0.0683, 0.462], ["Y", 0.5049, 0.3337, 0.7839], ["O", 0.7972, 0.4734, 0.4051], ["P", 0.586, 0.9182, 0.452], ["O", 0.9829, 0.0444, 0.3592], ["O", 0.5362, 0.3118, 0.3474], ["O", 0.4798, 0.7121, 0.3065], ["Y", 0.91, 0.4166, 0.3378], ["O", 0.303, 0.1841, 0.4215], ["O", 0.3123, 0.9758, 0.4407], ["Y", 0.1012, 0.7969, 0.4175], ["O", 0.6215, 0.2099, 0.5089], ["P", 0.8052, 0.6124, 0.4003], ["O", 0.7366, 0.813, 0.2858], ["P", 0.0128, 0.2583, 0.6331], ["O", 0.9005, 0.1519, 0.8103], ["P", 0.8594, 0.4849, 0.8475], ["P", 0.8209, 0.0026, 0.8239], ["O", 0.8032, 0.9209, 0.7682], ["Y", 0.0022, 0.3785, 0.7696], ["O", 0.6339, 0.6881, 0.7352], ["Y", 0.4216, 0.4942, 0.3217], ["P", 0.7769, 0.7737, 0.753], ["O", 0.5877, 0.4477, 0.5048], ["O", 0.8466, 0.269, 0.4284], ["O", 0.6198, 0.191, 0.6271], ["Y", 0.1783, 0.935, 0.5783], ["O", 0.8924, 0.5941, 0.8895], ["O", 0.3815, 0.826, 0.8172], ["O", 0.5637, 0.0183, 0.418], ["O", 0.6985, 0.7141, 0.6163], ["O", 0.193, 0.8408, 0.8938], ["O", 0.3109, 0.1213, 0.5189], ["O", 0.913, 0.6918, 0.3564], ["O", 0.6878, 0.7379, 0.5075], ["O", 0.3795, 0.438, 0.8153], ["O", 0.8899, 0.9516, 0.862], ["O", 0.3985, 0.6252, 0.6301], ["O", 0.3329, 0.1684, 0.7392], ["O", 0.7312, 0.2183, 0.3394], ["P", 0.0923, 0.6338, 0.5526], ["O", 0.9076, 0.2869, 0.524], ["Y", 0.5665, 0.5296, 0.6655], ["Y", 0.281, 0.4463, 0.582], ["O", 0.4921, 0.0272, 0.7027], ["O", 0.9554, 0.845, 0.5609], ["Y", 0.9642, 0.8921, 0.3107], ["Y", 0.3169, 0.1169, 0.3207], ["O", 0.5663, 0.9276, 0.5113], ["O", 0.9844, 0.1412, 0.6717], ["O", 0.6352, 0.9416, 0.3301], ["Y", 0.3298, 0.9856, 0.7637], ["Y", 0.519, 0.2843, 0.5649], ["H", 0.1298, 0.0465, 0.2198], ["H", 0.2694, 0.5391, 0.2423], ["H", 0.827, 0.0402, 0.2453], ["H", 0.9694, 0.4382, 0.2282], ["H", 0.4751, 0.8578, 0.8276], ["H", 0.3498, 0.7384, 0.8], ["H", 0.2224, 0.8202, 0.9269], ["H", 0.2466, 0.8296, 0.8661]]}, "definitions": "The barrier for holes is the channel's valence edge less the insulator's, and that for electrons is the insulator's conduction edge less the channel's. By our own rule, the glass's valence edge passes over one filled level for every 20 anions, which in oxides usually puts it 0.2 to 0.7 eV under the highest, and with nitrogen can put it further. Its conduction edge passes over up to as many empty levels that are spread over fewer than ten atoms.", "run_times": ["r²SCAN and HSE06 on the channel in our DFT code, 2 runs (3 to 12 atoms): 24 to 45 s each on 16 vCPUs (AMD EPYC, Intel Xeon).", "melt, quench and vibrations of the glass with PET-MAD, 6 runs (101 atoms): 1,452 to 2,289 s each on 4 vCPUs (AMD EPYC).", "r²SCAN relaxation of the glass in our DFT code, 6 runs (101 atoms): 129 to 437 s each on 16 vCPUs (AMD EPYC).", "levels of the glass in our DFT code, once with HSE06 and twice with dielectric-dependent PBE0, 6 runs (101 atoms): 184 to 382 s each on 16 vCPUs (AMD EPYC).", "melt and quench of the film with PET-MAD, 16 runs (135 atoms): 2,142 to 3,860 s each on 4 vCPUs (AMD EPYC).", "relaxation of the sheet on the film with PET-MAD and D3, 16 runs (171 atoms): 523 to 756 s each on 4 vCPUs (AMD EPYC).", "r²SCAN+rVV10 relaxation of the stack in our DFT code, 16 runs (171 atoms): 76 to 296 s each on 16 vCPUs (AMD EPYC, Intel Xeon)."]}